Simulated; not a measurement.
{"formula": "YBi3O6", "space_group": "R-3", "property": "refractive index and optical absorption", "method": {"name": "r²SCAN by independent particles, moved to HSE06's gap, without excitons, local fields, phonons or spin–orbit coupling", "program": "dft", "known_error": "In our tests on 54 crystals with direct gaps over 1.2 eV, it missed the refractive index measured below the gap by 3% on average, while Abbe numbers were about a quarter too high, and absorption near the edge was often only half the measured."}, "notes": ["If p, d or f levels of Bi form a band edge, spin–orbit coupling mixes them, which can shrink the spread between polarisations.", "The onsets share the error of HSE06's gap. In our tests on 56 compounds of Tl, Pb or Bi, HSE06 without spin–orbit coupling missed the measured gap by 0.5 eV on average, and was usually too wide.", "Coordinates of k are in the reciprocal axes of the conventional cell.", "The remaining notes are on the crystal's structure and ground state.", "With spin–orbit coupling a gap in r²SCAN is usually too narrow, so it needn't be nearer the real one than the gap without."], "caution": "Some of these results are doubtful; see the notes after them.", "values": {"refractive_index_at_long_wavelengths": 2.24, "electronic_permittivity": 5.03, "refractive_index_at_589_nm": 2.34, "refractive_index_at_589_nm_by_polarisation": {"across c": 2.37, "along c": 2.28}, "birefringence_at_long_wavelengths": 0.06, "birefringence_at_589_nm": 0.09, "abbe_number": 17, "onset_of_direct_absorption_at_1_per_μm_eV": 3.61, "onset_above_band_gap_eV": 0.11, "onset_of_direct_absorption_at_10_per_μm_eV": 4.02, "direct_absorption_at_589_nm_per_μm": 0, "efficiency_of_an_ideal_solar_cell_0.5_μm_thick_by_direct_absorption_percent": 0.8}, "structure": {"cell": {"a": 10.379, "c": 11.126}, "sites": [["Y", "3a", 0, 0, 0], ["Y", "3b", 0, 0, 0.5], ["Bi", "18f", 0.0496, 0.2561, 0.2078], ["O", "18f", 0.0212, 0.1739, 0.8649], ["O", "18f", 0.0517, 0.2044, 0.3917]], "relaxed_in": "r²SCAN", "starting_structure": "a calculated one from the Materials Project"}, "ground_state": {"method": "r²SCAN", "program": "dft", "energy_above_hull_meV_per_atom": 88, "magnetic_order": "none"}, "notes_on_the_results": {"notes": ["Every transition is moved up by 0.65 eV, which makes the least direct gap 3.61 eV, as in HSE06. The band gap in HSE06 is 3.51 eV, and without phonons nothing is absorbed between the two.", "The transition across r²SCAN's least direct gap, at the zone-boundary point k = (0, 1, 0.5), is allowed: its Kane energy 2|p|²/m is 1.72 eV, as a mean over polarisations (2.6 across c and 0.00 along c). That is summed over the 2 transitions within about 0.03 eV of the lowest.", "Some polarisation reaches 1 per μm at 3.61 eV, and at 4.07 eV all of them do, a spread of 0.46 eV. By axis, it is first reached at 3.61 eV across c and 4.07 eV along c.", "Up to 11 eV, the mean ε₂, smoothed, has a peak of 7.5 at 5.7 eV.", "Spin–orbit coupling, which is left out, narrows the least direct gap by 0.28 eV, and may move the onsets by as much.", "The remaining notes are on the crystal's structure and ground state.", "Without spin–orbit coupling, a wide gap in r²SCAN of an oxide of Bi is typically within about 10% of the measured edge of absorption."]}, "run_times": {"this_property": ["HSE06 single point (20 atoms, 32 k-points): 17 s on 16 vCPUs (AMD EPYC 9R45).", "r²SCAN single point with independent-particle optics, 2 runs (20 atoms, 54 k-points): 21 s (1 k-point for the optics, 45 empty bands) and 11 min (80 empty bands) on 4 vCPUs (AMD EPYC).", "Together these used 51 vCPU-minutes."]}}